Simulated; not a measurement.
{"formula": "LaNiIrAs2", "space_group": "P4/nmm", "property": "optical response and colour of a metal", "method": {"name": "r²SCAN", "program": "dft", "known_error": "In our tests on 21 metals, its reflectance near 633 nm missed the measured one by 4 percentage points in the median, but by 19 to 28 in copper, TiN and AuAl₂, and in an earlier test by 38 in VN."}, "notes": ["The spectrum is that of independent particles, without local fields or spin–orbit coupling. The free electrons' damping isn't calculated, but taken as 0.1 eV. The transitions between bands are smeared by 0.1 eV, and their lifetimes, which would smooth peaks and dips, are left out.", "A reflectance is a flat surface's at normal incidence, and the colour is that of its mirror reflection in daylight. They and ε are means over polarisations. The film is free-standing and has that mean ε, and the sunlight is AM1.5G. The sphere is far smaller than the wavelength, and a value for a range is a mean over photon energy. The dip is the lowest clear local minimum from 390 to 750 nm, and its place is only rough.", "r²SCAN misplaces the f levels of La, so the transitions from or to them are unreliable.", "The lowest plasmon is taken as the first energy at which ε₁ rises through zero with an ε₂ under 2, or under 5 if that zero is sharp. The strongest peak of energy loss can lie far higher. Over 8 eV ε₁ often grazes zero, so the plasmon can be many eV wide, and another zero could have counted. Its energy hasn't been tested against measurement."], "structure": {"origin_choice": 2, "cell": {"a": 4.338, "c": 9.642}, "sites": [["La", "2c", 0.25, 0.25, 0.2442], ["Ni", "2a", 0.75, 0.25, 0], ["Ir", "2c", 0.25, 0.25, 0.6188], ["As", "2b", 0.75, 0.25, 0.5], ["As", "2c", 0.25, 0.25, 0.8788]], "relaxed_in": "r²SCAN", "starting_structure": "a calculated one, made by putting other elements into a structure from the Materials Project or the Crystallography Open Database and relaxing it with the learned potential PET-OMat"}, "values": {"unscreened_plasma_energy_of_free_electrons_eV": 4.05, "least_unscreened_plasma_energy_over_polarisations_eV": 2.44, "polarisation_of_plasmon_and_onset": "across c", "lowest_plasmon_eV": 16.59, "interband_onset_eV": null, "reflectance_percent": {"450 nm": 39, "550 nm": 35, "633 nm": 42, "650 nm": 43}, "permittivity_at_633_nm": {"ε1": 0.23, "ε2": 9.9}, "dip_in_reflectance": {"wavelength_nm": 530, "reflectance_percent": 35}, "interband_ε2": {"0.5 eV": 72, "0.75 eV": 36, "1 eV": 25, "1.25 eV": 19, "1.5 eV": 13, "2 eV": 9.4, "3 eV": 12, "5 eV": 9.6}, "colour_CIELAB": {"L*": 67, "a*": 6, "b*": -3, "C*": 7}, "sunlight_absorbed_by_an_opaque_piece_percent": 47, "daylight_through_a_10_nm_film_percent": 43, "width_of_hyperbolic_range_eV": 0.0, "absorption_of_a_small_sphere_in_water_um2_per_um3": {"400 to 700 nm": 17, "700 to 1350 nm": 8.6}, "mean_interband_ε2_from_800_to_2500_nm": 30}, "ground_state": {"method": "r²SCAN", "program": "dft", "energy_above_hull_meV_per_atom": 8, "magnetic_order": "none"}, "notes_on_the_results": {"notes": ["The free electrons' plasma energy is 4.05 eV (4.7 across c and 2.4 along c). The plasmon is given for light polarised across c, where the crystal conducts best. That polarisation's ε₁ first rises through zero at 2.01 eV, but with an ε₂ of 9.9 that is too damped to count as a plasmon. The lowest zero that is sharp, or has little loss, is the plasmon at 16.59 eV.", "Up to 8 eV, the mean ε₂ of the transitions between bands has local peaks of 12 at 2.9 eV and 10 at 6.7 eV. For light polarised across c, the ε₂ of the transitions between bands is already over 1 at 0.3 eV, the lowest energy that is looked at, so no onset is given. A clear window, in which it stays under 1 just above the plasmon, is looked for only where the plasmon lies under 5 eV.", "At 633 nm, by axis, ε is −0.42 + 10i across c and 1.5 + 9.0i along c. Depending on the polarisation, it reflects 44% across c and 37% along c, a contrast of 6 points by the unrounded values.", "Between 0.5 and 5 eV, a small sphere of it in water absorbs with its most prominent peak at 2.04 eV, where its cross-section for each volume is 19 μm² per μm³ and ε is 0.26 + 9.7i for the polarisation that absorbs most. By 5 eV that cross-section has risen further, to 44. The sphere's plasmon needs ε₁ near −3.5 and a small ε₂.", "From 6.75 eV to 7.07 eV, ε₁ is negative for one polarisation and positive for another, and that is the widest of several such stretches. But to count as hyperbolic it has to be larger in size than ε₂ in both, and no such range is 0.05 eV wide. Within that stretch it comes nearest at 6.82 eV, where ε is −0.74 + 11i across c and 0.61 + 9.2i along c."]}, "run_times": {"this_property": ["r²SCAN single point with independent-particle optics (10 atoms, 300 k-points, 75-point k-mesh for the optics, 176 bands, k·p interpolation between the k-points): 1.8 min on 4 vCPUs (AMD EPYC)."]}}